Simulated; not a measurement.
{"formula": "Ti3Co2Al", "space_group": "P4/mmm", "property": "magnetic ground state among collinear orders", "method": {"name": "r²SCAN", "program": "dft", "known_error": "On metals of V to Ni other than oxides and halides in our tests, it told rightly whether a magnet has a net moment or is an antiferromagnet in 82 of 96, made strong magnets' net moments 14% too large on average, and gave moments to 13 of 22 that have no magnetic order. Its competing phases and elements may have used any of our builds. Put on one zero, their energies agreed within 0.13 meV per atom in nine of ten, but about one magnetic run in fifty ended in another state."}, "notes": ["The moments are spins alone, and a site's is that within a sphere whose radius is about 0.4 of its atom's shortest bond.", "A label such as Ti1 counts that element's sites, in the structure's order.", "The polarisation is averaged over about 0.1 eV.", "Moments that are too large can reverse the polarisation's sign, as they do in iron.", "r²SCAN puts the magnetic metals Cr, Fe and Co too low in energy beside many of their compounds, so one that has been made can seem unstable, most of all where that element is among its competing phases.", "In our tests r²SCAN made most magnetic metals' net moments too large, a few by over half. A weak moment can be several times too large, and even a large one may not be real."], "caution": "Some of these results are doubtful; see the notes after them.", "values": {"magnetic_order": "ferromagnetic", "kind_of_order_is_decided_in_this_method": true, "net_moment_μB_per_formula_unit": 2.81, "magnetisation_T": 0.38, "site_moments_μB": {"Ti1": -0.29, "Ti2": 0.17, "Co": 1.5}, "spin_polarisation_at_fermi_level_percent": 64, "list_of_orders": [{"order": "parallel spins", "energy_meV_per_magnetic_atom": 0}, {"order": "spins opposed in none of the Co–Co pairs at 2.99 Å, none at 3.01 Å and all at 6.44 Å", "energy_meV_per_magnetic_atom": 25}, {"order": "spins opposed in none of the Co–Co pairs at 2.99 Å, 1/4 at 3.01 Å and none at 6.44 Å", "energy_meV_per_magnetic_atom": 30}, {"order": "spins opposed in all of the Co–Co pairs at 2.99 Å, none at 3.01 Å and none at 6.44 Å", "energy_meV_per_magnetic_atom": 57}]}, "structure": {"cell": {"a": 3.014, "c": 9.426}, "sites": [["Ti", "1a", 0, 0, 0], ["Ti", "2g", 0, 0, 0.313], ["Co", "2h", 0.5, 0.5, 0.1585], ["Al", "1d", 0.5, 0.5, 0.5]], "relaxed_in": "r²SCAN", "starting_structure": "a guess, made by putting other elements into a known structure and scaling its cell"}, "ground_state": {"method": "r²SCAN", "program": "dft", "energy_above_hull_meV_per_atom": 48}, "notes_on_the_results": {"notes": ["By their coarse meshes of k-points, the list's energies can be several meV off.", "The opposed moments on Ti are too small to count in the order's name, and over 0.5 μB they would make it ferrimagnetic.", "This is the lowest state found from 14 collinear starts. The list's distances and energies, per Co, are from rougher runs with fewer k-points, on the structure relaxed from parallel spins. With the two compared states relaxed and with the full k-points, the best other state lies 22 meV per Co higher. The list leaves out further states, from +61 up."]}}